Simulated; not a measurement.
{"formula": "Hf4PSe5", "space_group": "C2/m", "property": "electric field gradients and quadrupole couplings", "method": {"name": "r²SCAN", "program": "dft", "known_error": "In our tests on 74 crystals, 83 quadrupole couplings of various elements lay typically 10% from the measured ones, and within 25% four times in five, though small ones can be far off."}, "notes": ["The gradients are for atoms at rest. Vzz is the tensor's principal value of largest size. A coupling is the size of eQVzz/h, for the isotope's tabulated quadrupole moment Q (Stone, IAEA, INDC(NDS)-0833, 2021). A site's number counts its element's sites in the structure's order.", "Spin–orbit coupling is left out, which can move the gradients at and beside Hf. In our tests it moved some heavy elements' by next to nothing, and Bi's in Bi₂Se₃ by over half."], "caution": "Some of these results are doubtful; see the notes after them.", "values": {"sites": {"Hf1": {"Vzz_1e21_V_per_m2": 8.48, "asymmetry": 0.65, "Vzz_axis": "along its bonds to P and Se", "isotope": "177Hf", "quadrupole_coupling_size_MHz": 691, "highest_NQR_line_MHz": 141}, "Hf2": {"Vzz_1e21_V_per_m2": -4.13, "asymmetry": 0.37, "Vzz_axis": "at 77° to its shortest bond (to P)", "isotope": "177Hf", "quadrupole_coupling_size_MHz": 337, "highest_NQR_line_MHz": 71.1}, "P": {"Vzz_1e21_V_per_m2": -0.53, "asymmetry": 0.64}, "Se1": {"Vzz_1e21_V_per_m2": -17.1, "asymmetry": 0.22}, "Se2": {"Vzz_1e21_V_per_m2": 5.44, "asymmetry": 0.21}, "Se3": {"Vzz_1e21_V_per_m2": 0.65, "asymmetry": 0.27}}}, "structure": {"cell": {"a": 16.412, "b": 3.712, "c": 7.556, "beta": 102.48}, "sites": [["Hf", "4i", 0.1581, 0, 0.0803], ["Hf", "4i", 0.499, 0, 0.7672], ["P", "2a", 0, 0, 0], ["Se", "2c", 0, 0, 0.5], ["Se", "4i", 0.3299, 0, 0.1751], ["Se", "4i", 0.3341, 0, 0.6669]], "relaxed_in": "r²SCAN", "starting_structure": "a calculated one from the Alexandria database"}, "ground_state": {"method": "r²SCAN", "program": "dft", "energy_above_hull_meV_per_atom": 36, "magnetic_order": "none"}, "notes_on_the_results": {"notes": ["At Hf2, a coarser mesh of k-points changes the gradient by 5%.", "At P, Se1, Se2 and Se3, a coarser mesh of k-points may change the gradient by up to a quarter, or by 0.04 × 10²¹ V/m² where it is small."]}, "run_times": {"this_property": ["r²SCAN single point with electric field gradients, 2 runs (10 atoms): 29 s (972 k-points) and 70 s (2,000 k-points) on 16 vCPUs (AMD EPYC)."]}}